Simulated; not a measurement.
{"formula": "BiOSe", "space_group": "I4/mmm", "property": "phonon spectrum", "method": {"name": "harmonic phonons by finite displacements in r²SCAN", "program": "Our DFT code for the forces and phonopy 4.13 for the interpolation, with our own scripts for the force constants and sums", "known_error": "In our tests of r²SCAN, 11 of 136 crystals with a measured structure had an imaginary mode, and in 7 crystals whose lowest mode was at 20i to 73i cm⁻¹, VASP's lay within 9 cm⁻¹ of it."}, "notes": ["The force constants are from frozen waves at 10 distinct wavevectors, on a superlattice that is at least 11 Å across.", "The LO–TO splitting is from Born charges and ε∞ found by perturbation theory in our DFT code with r²SCAN.", "The optical frequencies at Γ are without the shift of the longitudinal modes.", "The zone's boundary is listed only where a wave doubles the cell.", "The dispersion's lines are in the reciprocal axes of the conventional cell, and run from Γ up to the wave that doubles the primitive cell. A point with * is interpolated, which is least sure for the lowest branches, and can make a real mode imaginary. At ζ = 0 the longitudinal modes have their shift for that direction.", "A negative frequency is an imaginary one.", "Wavevectors q are in the reciprocal axes of the conventional cell.", "The vibrations are calculated without spin–orbit coupling, which can shift them with such heavy atoms.", "The remaining notes are on the crystal's structure and ground state.", "With spin–orbit coupling a gap in r²SCAN is usually too narrow, so it needn't be nearer the real one than the gap without."], "caution": "Some of these results are doubtful; see the notes after them.", "structure": {"cell": {"a": 3.994, "c": 15.541}, "sites": [["Bi", "4e", 0, 0, 0.1694], ["O", "4d", 0, 0.5, 0.25], ["Se", "4e", 0, 0, 0.4245]], "relaxed_in": "r²SCAN", "starting_structure": "a calculated one from the Alexandria database"}, "values": {"has_imaginary_modes": true, "most_imaginary_frequency_cm-1": -14, "most_imaginary_at": "q = (0, 0, 1)", "highest_frequency_cm-1": 480, "optical_frequencies_at_gamma_cm-1": [49, 49, 58, 58, 80, 80, 99, 148, 212, 212, 291, 342, 382, 382, 398], "highest_longitudinal_frequency_at_gamma_cm-1": 476, "frequencies_at_zone_boundary_cm-1": {"q = (0, 0, 1)": [-14, -14, 48, 48, 61, 67, 67, 95, 95, 101, 148, 213, 213, 287, 338, 383, 383, 480], "q = (1/2, 1/2, 0)": [53, 54, 82, 87, 89, 96, 100, 104, 108, 149, 165, 203, 206, 279, 283, 287, 428, 440], "q = (1/2, 0, 1/2)": [56, 60, 62, 64, 86, 87, 90, 94, 110, 130, 142, 285, 316, 320, 324, 330, 357, 358]}, "dispersion_cm-1": {"(ζ, 0, 0)": {"ζ = 0": [0, 0, 0, 49, 49, 58, 80, 80, 99, 113, 148, 212, 291, 342, 350, 382, 382, 398], "ζ = 1/4*": [27, 40, 53, 73, 74, 86, 88, 91, 109, 115, 132, 252, 286, 312, 357, 370, 376, 378], "ζ = 1/2": [56, 60, 60, 66, 87, 87, 90, 93, 109, 132, 141, 285, 318, 319, 327, 327, 355, 360], "ζ = 3/4*": [29, 45, 56, 62, 78, 84, 86, 95, 110, 113, 129, 243, 285, 297, 350, 369, 375, 391], "ζ = 1": [-14, -14, 48, 48, 61, 67, 67, 95, 95, 101, 148, 213, 213, 287, 338, 383, 383, 480]}, "(ζ, ζ, 0)": {"ζ = 0": [0, 0, 0, 49, 49, 58, 80, 80, 99, 113, 148, 212, 291, 342, 350, 382, 382, 398], "ζ = 1/24*": [-5, 9, 21, 51, 51, 59, 81, 82, 99, 113, 146, 211, 291, 341, 352, 381, 382, 396], "ζ = 1/8*": [16, 27, 57, 61, 63, 65, 86, 90, 104, 111, 139, 205, 288, 337, 368, 369, 371, 395], "ζ = 1/4": [45, 46, 70, 74, 84, 86, 89, 101, 112, 116, 139, 195, 285, 322, 325, 330, 401, 410], "ζ = 3/8*": [52, 57, 76, 87, 87, 89, 99, 100, 112, 145, 147, 198, 254, 286, 295, 297, 424, 429], "ζ = 1/2": [53, 54, 82, 87, 89, 96, 100, 104, 108, 149, 165, 203, 206, 279, 283, 287, 428, 440]}, "(0, 0, ζ)": {"ζ = 0": [0, 0, 0, 49, 49, 58, 58, 80, 80, 116, 148, 212, 212, 291, 342, 382, 382, 476], "ζ = 1/4*": [-3, -3, 20, 49, 49, 58, 58, 83, 83, 115, 148, 212, 212, 290, 341, 382, 382, 477], "ζ = 1/2": [-8, -8, 39, 49, 49, 61, 61, 89, 89, 110, 148, 212, 212, 289, 340, 383, 383, 478], "ζ = 3/4*": [-12, -12, 48, 48, 54, 65, 65, 94, 94, 104, 148, 213, 213, 288, 338, 383, 383, 480], "ζ = 1": [-14, -14, 48, 48, 61, 67, 67, 95, 95, 101, 148, 213, 213, 287, 338, 383, 383, 480]}}, "density_of_states": {"bin_width_cm-1": 25, "percent_of_modes": [1, 5, 14, 22, 10, 8, 1, 1, 3, 2, 1, 8, 6, 4, 4, 4, 3, 1, 0, 0], "percent_imaginary": 0.1}, "mean_frequency_cm-1": null, "zero_point_energy_meV_per_atom": null, "vibrational_entropy_J_per_K_mol_atoms": null, "isochoric_heat_capacity_J_per_K_mol_atoms": null}, "ground_state": {"method": "r²SCAN", "program": "our DFT code", "energy_above_hull_meV_per_atom": 39, "magnetic_order": "none"}, "notes_on_the_results": {"notes": ["There are imaginary modes at 2 of the 10 wavevectors that were calculated. The lowest calculated mode is 14i cm⁻¹ at the zone-boundary point q = (0, 0, 1). It has 83% of its kinetic energy on Bi and 14% on Se, and moves the atoms mostly perpendicular to c. Bi moves furthest. So the crystal would probably distort at 0 K, unless zero-point motion prevents it. Heat can make such a structure stable, which harmonic phonons can't show.", "The sums over the modes don't count as values, since they need every mode to be real. With every imaginary mode taken as a real one of the same size, the sums over the zone give a mean frequency of 179 cm⁻¹, a zero-point energy of 33.3 meV per atom, and at 298 K an entropy of 36.2 and a heat capacity of 22.9 J/(K·mol of atoms). The lowest gap in the spectrum runs from 165 to 191 cm⁻¹.", "The remaining notes are on the crystal's structure and ground state.", "Spin–orbit coupling narrows the gap in r²SCAN little, if at all. In our tests on such compounds of Pb, Bi or Po, that gap was typically 20 to 30% narrower than HSE06's, which may itself be too wide."]}, "run_times": {"this_property": ["Our DFT code, r²SCAN single point (6 atoms, 512 k-points): 14 s on 4 vCPUs (AMD EPYC).", "Our DFT code, r²SCAN single point, 39 runs: from 11 s (6 atoms, 512 k-points) to 67 s (24 atoms, 128 k-points) on 16 vCPUs, summing to 28 min.", "Our DFT code, r²SCAN DFPT permittivity and Born charges with their ground state (6 atoms, 243 k-points, 1,125-point k-mesh for the density and further k-points of its own for the field's response): 49 s on 16 vCPUs (AMD EPYC).", "phonopy, phonon spectrum and thermal properties from given force constants (6 atoms): 2 s on 4 vCPUs (AMD EPYC).", "phonopy, phonon density of states from given force constants (6 atoms): 2 s on 4 vCPUs (AMD EPYC).", "phonopy, phonon dispersion from given force constants (6 atoms): 2 s on 4 vCPUs (AMD EPYC).", "Together these used 7.8 vCPU-hours."]}}